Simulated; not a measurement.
{"formula": "Y10NiCd3", "space_group": "P6_3/mmc", "property": "orbital make-up of the electronic states", "method": {"name": "r²SCAN, with Löwdin's projections of the states", "program": "our DFT code", "known_error": "In our tests on 61 crystals, our DFT code and VASP agreed within 0.05 eV on a centre and 1 point on a share nine times in ten, but another choice of orbitals often changes a share by 10 to 60% of itself, and typically moves a centre by 0.1 eV, or by 0.3 for an early metal's d and 0.7 for a metal's p."}, "notes": ["Our DFT code projects the states on free atoms' orbitals, made orthogonal by Löwdin's method, and our own script averages over energy, so counts and shares are approximate.", "A shell's centre is the mean energy of the middle 80% of its filled states, over all its element's atoms, and its marks are the means around their 10% and 90% points. Its count includes its share of the bonds, so a formally empty shell has one too.", "In our tests against measurement (in arXiv:1505.05245 and arXiv:2007.11150), r²SCAN put the d states of Zn and Cd 1.6 to 3.2 eV too high.", "Energies are from the Fermi level, and states are counted down to −12 eV, or −17 for Y 4d and Cd 4d. A shell may have gaps between its marks, so its centre is a mean and needn't be a level. Weight in a distant band can pull a mark far out, and the centre too.", "Densities of states are of both spins, and are converged to about 5%, except beside narrow peaks and in dips. Those at the Fermi level are averaged over about 0.1 eV, so beside a steep edge they take in its tail.", "The rest of the states lies in shells that aren't named, such as most elements' outer s, or in no orbital, as between the atoms. Most metals' empty p shells aren't projected on, so their neighbours' counts and shares take in part of that weight.", "The d shell of Y is wide enough to take in part of the neighbours' states, so its weight in the filled states and at the Fermi level can be too high."], "structure": {"cell": {"a": 9.72, "c": 9.67}, "sites": [["Y", "2a", 0, 0, 0], ["Y", "6h", 0.5441, 0.0882, 0.25], ["Y", "12k", 0.2104, 0.4208, 0.0651], ["Ni", "2c", "1/3", "2/3", 0.25], ["Cd", "6h", 0.884, 0.768, 0.25]], "relaxed_in": "r²SCAN", "starting_structure": "a calculated one from the Materials Project"}, "values": {"filled_shells": {"Y 4d": {"electrons_per_atom": 2.2, "centre_eV": -1.17, "lower_mark_eV": -3.1, "upper_mark_eV": -0.2}, "Ni 3d": {"electrons_per_atom": 8.8, "centre_eV": -2.33, "lower_mark_eV": -2.6, "upper_mark_eV": -1.7}, "Cd 4d": {"electrons_per_atom": 9.9, "centre_eV": -8.78, "lower_mark_eV": -9.0, "upper_mark_eV": -8.6}}, "states_at_the_fermi_level_per_eV_per_atom": 0.65, "mean_states_per_eV_per_atom_in_ranges_from_the_fermi_level": {"−1.5 to 0 eV": 0.91, "−0.3 to 0 eV": 0.86, "0 to 0.3 eV": 0.69, "0 to 1.5 eV": 1.07}, "shares_at_the_fermi_level_percent": {"Y 4d": 75, "Ni 3d": 1, "the rest": 24}, "states_at_the_fermi_level_per_eV_per_atom_of_its_element": {"Y 4d": 0.68, "Ni 3d": 0.07, "Cd 4d": 0.013}}, "ground_state": {"method": "r²SCAN", "program": "our DFT code", "energy_above_hull_meV_per_atom": 0, "magnetic_order": "none"}, "notes_on_the_results": {"notes": ["Within 1.5 eV of the Fermi level the density of states, per eV and atom and averaged over about 0.1 eV, is highest (1.58) at the upper end of that range. Within 1.5 eV of the Fermi level it is lowest (0.54) at −1.30 eV."]}, "run_times": {"this_property": ["Our DFT code, r²SCAN single point with density of states (28 atoms, 100 k-points, 448-point k-mesh for the density of states): 90 s on 16 vCPUs (AMD EPYC)."]}}